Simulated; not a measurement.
{"formula": "CoPO4", "space_group": "Pna2_1", "property": "effective masses", "method": {"name": "r²SCAN+U without spin–orbit coupling or phonons, as the bare bands' conductivity masses, averaged over each edge's carriers at 300 K", "program": "The DFT code and BoltzTraP2 26.3.1"}, "notes": ["A carrier's mass is the harmonic mean over directions.", "The distance to the next band is the least at one k-point, among the states within 0.1 eV of the edge.", "The moments are held in their order, which a real crystal may have lost at 300 K. Another order, even of nearly the same energy, can halve or double a heavy mass.", "Values are capped at 50 mₑ. A heavier mass is only rough, and the interpolation's noise can make it far too light.", "These masses can depend strongly on the U, and with the same U two codes differed by a quarter in one of our tests. Real carriers in such a crystal may hop as small polarons, which are left out.", "Coordinates of k are in the reciprocal axes of the conventional cell.", "The remaining notes are on the crystal's structure and ground state.", "In our tests on oxides, the gap in r²SCAN with a U missed measured ones by 0.5 eV on average, and was about as often too wide as too narrow.", "r²SCAN+U can choose the wrong magnetic order, or give one to a crystal that really has none."], "caution": "Some of these results are doubtful; see the notes after them.", "structure": {"cell": {"a": 10.265, "b": 7.565, "c": 5.016}, "sites": [["Co", "4a", 0.1055, 0.1926, 0], ["P", "4a", 0.172, 0.9646, 0.4915], ["O", "4a", 0.0715, 0.8164, 0.5468], ["O", "4a", 0.1363, 0.1337, 0.6427], ["O", "4a", 0.176, 0.0043, 0.1919], ["O", "4a", 0.1934, 0.3963, 0.0791]], "relaxed_in": "r²SCAN+U (U = 2.3 eV on Co)", "starting_structure": "a calculated one from the Materials Project"}, "values": {"electron_mass_mₑ": 12, "electron_masses_by_direction_mₑ": {"along a": 7.2, "along c": 12, "along b": "over 50"}, "electron_density_of_states_mass_mₑ": 9.0, "effective_density_of_conduction_states_at_300_K_per_cm3": 6.8e+20, "conduction_bottom_at": "zone-boundary point k = (0, 0, 0.5)", "distance_to_the_next_conduction_band_of_its_spin_eV": 0.0, "hole_mass_mₑ": 9.6, "hole_masses_by_direction_mₑ": {"along c": 7.3, "along a": 10, "along b": 12}, "hole_density_of_states_mass_mₑ": 9.1, "effective_density_of_valence_states_at_300_K_per_cm3": 6.9e+20, "valence_top_at": "zone-boundary point k = (0, 0, 0.5)", "distance_to_the_next_valence_band_of_its_spin_eV": 0.0}, "ground_state": {"method": "r²SCAN+U", "program": "dft", "energy_above_hull_meV_per_atom": 69, "magnetic_order": "antiferromagnetic"}, "notes_on_the_results": {"notes": ["Electrons, whose edge lies at the zone-boundary point k = (0, 0, 0.5): 7.22 mₑ along a, 11.7 along c and 52 along b, with a harmonic mean of 12.3. Their density-of-states mass, with all bands and valleys, is 8.99 mₑ. At the edge's own wavevector, the next band of its spin lies 0.13 eV higher. Among the states within 0.1 eV of the edge, that vertical distance falls to zero.", "The gap of these bands, 1.79 eV, is well under HSE06's, 3.18, but HSE06 can overstate the gaps of such compounds, so either may be the nearer.", "The remaining notes are on the crystal's structure and ground state.", "Another structure of this formula, one from the Materials Project in space group Cmcm, lies 54 meV per atom below the crystal.", "Another structure of this formula, one from the Materials Project in space group Pnma, lies 47 meV per atom below the crystal."], "on_the_method": {"known_error": "We have no test on magnets or on bands as narrow as its electrons' and holes', whose masses depend strongly on the functional and the U, and whose real carriers often hop as small polarons."}}, "run_times": {"this_property": ["r²SCAN+U single point with band energies, 5 runs (24 atoms, 96 k-points, spin-polarised): from 24 s (bands at 45 k-points) to 74 s (bands at 320 k-points) on 16 vCPUs, summing to 4.7 min.", "BoltzTraP2, band interpolation and Boltzmann transport (24 atoms, 18 bands, 353 irreducible k-points): 7 s on 4 vCPUs (Intel Xeon).", "Together these used 76 vCPU-minutes."]}}